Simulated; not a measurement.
{"formula": "Na3AuTe2", "space_group": "R-3c", "property": "Bader charges", "method": {"name": "r²SCAN+rVV10, with Bader's analysis of the density", "program": "our DFT code", "known_error": "In our tests on over 100 crystals, our DFT code's and VASP's mean charges of an element differed by 0.01 e in the median, and by about 0.3 e at most, in perchlorates, where our DFT code's match a calculation with all the electrons."}, "notes": ["A Bader charge is not an oxidation state: in a salt it's usually smaller, and in an alloy it also counts how the atoms share the space.", "Our own script averages the atoms' charges, and gives any maximum of the density on a bond between two like atoms of a non-metal or metalloid to those atoms.", "The values leave out spin–orbit coupling.", "The remaining notes are on the crystal's structure and ground state.", "The gap in r²SCAN+rVV10 is typically 20 to 30% too narrow, by our tests.", "With spin–orbit coupling a gap in r²SCAN+rVV10 is usually too narrow, so it needn't be nearer the real one than the gap without."], "structure": {"cell": {"a": 8.323, "c": 18.252}, "sites": [["Na", "18e", 0.3, 0, 0.25], ["Au", "6b", 0, 0, 0], ["Te", "12c", 0, 0, 0.1421]], "relaxed_in": "r²SCAN+rVV10", "starting_structure": "a calculated one from the Open Quantum Materials Database"}, "values": {"mean_charges_e": {"Na": 0.84, "Au": -0.54, "Te": -0.99}, "mean_basin_volumes_Å3": {"Na": 10.7, "Au": 39.6, "Te": 55.4}}, "ground_state": {"method": "r²SCAN+rVV10", "program": "our DFT code", "energy_above_hull_meV_per_atom": 0, "magnetic_order": "none"}, "run_times": {"this_property": ["Our DFT code, r²SCAN+rVV10 single point with Bader charges (12 atoms, 5×5×5 k-mesh): 19 s on 4 vCPUs (AMD EPYC)."]}}